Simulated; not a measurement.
{"formula": "BaLaFe2O6", "space_group": "P4/mmm", "property": "Bader charges", "method": {"name": "r²SCAN+U (U = 2.5 eV on Fe), with Bader's analysis of the density", "program": "our DFT code", "known_error": "In our tests on over 100 crystals, our DFT code's and VASP's mean charges of an element differed by 0.01 e in the median, and by about 0.3 e at most, in perchlorates, where our DFT code's match a calculation with all the electrons."}, "notes": ["Sites are numbered by element in the order of the structure's list, and are given only where an element's atoms differ by 0.05 e or more.", "A Bader charge is not an oxidation state: in a salt it's usually smaller, and in an alloy it also counts how the atoms share the space.", "Our own script averages the atoms' charges, and gives any maximum of the density on a bond between two like atoms of a non-metal or metalloid to those atoms.", "Electrons between the atoms, as in an electride, count as an atom's unless the density has a maximum there.", "The remaining notes are on the crystal's structure and ground state.", "r²SCAN+U can choose the wrong magnetic order, or give one to a crystal that really has none."], "caution": "The crystal's structure or ground state is in some doubt; see the notes after the results.", "values": {"mean_charges_e": {"Ba": 1.58, "La": 2.19, "Fe": 1.93, "O": -1.27}, "charges_of_unlike_sites_e": {"O1": -1.3, "O2": -1.22, "O3": -1.28}, "mean_basin_volumes_Å3": {"Ba": 20.5, "La": 17.2, "Fe": 7.0, "O": 11.7}}, "structure": {"cell": {"a": 3.944, "c": 7.843}, "sites": [["Ba", "1a", 0, 0, 0], ["La", "1b", 0, 0, 0.5], ["Fe", "2h", 0.5, 0.5, 0.2504], ["O", "1c", 0.5, 0.5, 0], ["O", "1d", 0.5, 0.5, 0.5], ["O", "4i", 0, 0.5, 0.2696]], "relaxed_in": "r²SCAN+U (U = 2.5 eV on Fe)", "starting_structure": "a guess, made by putting other elements into another crystal's structure, and relaxing or resizing it with learned potentials"}, "ground_state": {"method": "r²SCAN+U", "program": "our DFT code", "energy_above_hull_meV_per_atom": 5, "magnetic_order": "antiferromagnetic"}, "notes_on_the_results": {"notes": ["The remaining notes are on the crystal's structure and ground state.", "The Fe ions lie on a symmetry axis and, by a rough count from the net moment, may have their d level partly filled, and no run started from a Jahn–Teller distortion that alternates from ion to ion. So r²SCAN+U could have missed a gap that needs such a distortion, or an order of the orbitals or charges.", "The crystal comes out as a metal with its U, which suits insulators: a U favours moments, and an order of charges or orbitals that would open a gap can be missed."]}, "run_times": {"this_property": ["Our DFT code, r²SCAN+U single point with Bader charges (20 atoms, 392 k-points, spin-polarised): 35 s on 16 vCPUs (AMD EPYC)."]}}